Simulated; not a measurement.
{"formula": "Ti2CoP", "space_group": "P2_1/m", "property": "optical response and colour of a metal", "method": {"name": "r²SCAN", "program": "dft", "known_error": "In our tests on 21 metals, its reflectance near 633 nm missed the measured one by 4 percentage points in the median, but by 19 to 28 in copper, TiN and AuAl₂, and in an earlier test by 38 in VN."}, "notes": ["The spectrum is that of independent particles, without local fields or spin–orbit coupling. The free electrons' damping isn't calculated, but taken as 0.1 eV. The transitions between bands are smeared by 0.1 eV, and their lifetimes, which would smooth peaks and dips, are left out.", "A reflectance is a flat surface's at normal incidence, and the colour is that of its mirror reflection in daylight. They and ε are means over polarisations. The film is free-standing and has that mean ε, and the sunlight is AM1.5G. The sphere is far smaller than the wavelength, and a value for a range is a mean over photon energy.", "The lowest plasmon is taken as the first energy at which ε₁ rises through zero with an ε₂ under 2, or under 5 if that zero is sharp. The strongest peak of energy loss can lie far higher. Over 8 eV ε₁ often grazes zero, so the plasmon can be many eV wide, and another zero could have counted. Its energy hasn't been tested against measurement.", "The remaining notes are on the crystal's structure and ground state.", "r²SCAN puts the magnetic metals Cr, Fe and Co too low in energy beside many of their compounds, so one that has been made can seem unstable, most of all where that element is among its competing phases."], "values": {"unscreened_plasma_energy_of_free_electrons_eV": 3.38, "least_unscreened_plasma_energy_over_polarisations_eV": 2.72, "polarisation_of_plasmon_and_onset": "in the direction in which the crystal conducts best", "lowest_plasmon_eV": 19.09, "interband_onset_eV": null, "reflectance_percent": {"450 nm": 51, "550 nm": 51, "633 nm": 52, "650 nm": 52}, "permittivity_at_633_nm": {"ε1": 3.9, "ε2": 21}, "interband_ε2": {"0.5 eV": 58, "0.75 eV": 40, "1 eV": 36, "1.25 eV": 31, "1.5 eV": 25, "2 eV": 21, "3 eV": 19, "5 eV": 9.3}, "colour_CIELAB": {"L*": 77, "a*": 1, "b*": 0, "C*": 1}, "sunlight_absorbed_by_an_opaque_piece_percent": 44, "daylight_through_a_10_nm_film_percent": 22, "width_of_hyperbolic_range_eV": 0.0, "absorption_of_a_small_sphere_in_water_um2_per_um3": {"400 to 700 nm": 12, "700 to 1350 nm": 5.0}, "mean_interband_ε2_from_800_to_2500_nm": 36}, "structure": {"cell": {"a": 4.882, "b": 3.465, "c": 6.925, "beta": 109.67}, "sites": [["Ti", "2e", 0.204, 0.25, 0.4186], ["Ti", "2e", 0.7304, 0.25, 0.9354], ["Co", "2e", 0.1349, 0.25, 0.7918], ["P", "2e", 0.6337, 0.25, 0.29]], "relaxed_in": "r²SCAN", "starting_structure": "a calculated one from the Alexandria database"}, "ground_state": {"method": "r²SCAN", "program": "dft", "energy_above_hull_meV_per_atom": 109, "magnetic_order": "none"}, "notes_on_the_results": {"notes": ["The free electrons' plasma energy is 3.38 eV (3.8 along b, 3.5 at 52° from a and 2.7 at 32° from c). The plasmon is given for light polarised in the direction in which the crystal conducts best. That polarisation's ε₁ first rises through zero at 0.82 eV, but with an ε₂ of 38 that is too damped to count as a plasmon. The lowest zero that is sharp, or has little loss, is the plasmon at 19.09 eV.", "For light polarised in the direction in which the crystal conducts best, the ε₂ of the transitions between bands is already over 1 at 0.3 eV, the lowest energy that is looked at, so no onset is given. A clear window, in which it stays under 1 just above the plasmon, is looked for only where the plasmon lies under 5 eV.", "At 633 nm, depending on the polarisation, the reflectance runs from 48 to 56%, a contrast of 9 points by the unrounded values.", "The absorption of a small sphere of it in water has no strong, clear peak between 0.5 and 5 eV, but rises to 55 μm² per μm³ by 5 eV. The sphere's plasmon needs ε₁ near −3.5 and a small ε₂.", "From 0.36 eV to 1.25 eV, ε₁ is negative for one polarisation and positive for another, and that is the widest of several such stretches. But to count as hyperbolic it has to be larger in size than ε₂ in both, and no such range is 0.05 eV wide. Within that stretch it comes nearest at 0.68 eV, where ε is −13 + 42i along b and 14 + 44i at 32° from a."]}, "run_times": {"this_property": ["r²SCAN single point with independent-particle optics (8 atoms, 560 k-points, 280-point k-mesh for the optics, 113 bands, k·p interpolation between the k-points): 1.8 min on 4 vCPUs (Intel Xeon)."]}}